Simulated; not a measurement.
{"formula": "Ta4Sb", "space_group": "I4/m", "property": "Mössbauer parameters", "of": {"nucleus": "121Sb"}, "method": {"name": "r²SCAN", "program": "dft", "known_error": "In our tests its isomer shifts missed 16 measured ones by 0.5 mm/s on average, and its quadrupole couplings missed 83 measured ones of various elements, three of them Sb's, by 10% in the median."}, "notes": ["The parameters are for atoms at rest. Velocities are for the γ ray of 37.13 keV. The coupling is eQVzz, for the ground level's tabulated quadrupole moment Q of −543 mb (Stone, IAEA, INDC(NDS)-0833, 2021).", "The isomer shift is against InSb, from the density at the nucleus by a straight line that is fitted to the measured shifts of 16 sites. In our tests that line put InSb itself at +0.47 mm/s, and not at zero. How well it ranks similar crystals hasn't been tested.", "Spin–orbit coupling is left out, which can move the gradients at and beside Ta and Sb. In our tests it moved some heavy elements' by next to nothing, and Bi's in Bi₂Se₃ by over half."], "structure": {"cell": {"a": 7.298, "c": 3.488}, "sites": [["Ta", "8h", 0.1915, 0.3968, 0], ["Sb", "2a", 0, 0, 0]], "relaxed_in": "r²SCAN", "starting_structure": "a calculated one from the Alexandria database"}, "values": {"sites": {"Sb": {"isomer_shift_mm_per_s": 2.72, "quadrupole_coupling_mm_per_s": 2.3, "Vzz_1e21_V_per_m2": -5.25, "asymmetry": 0, "Vzz_axis": "along c"}}}, "ground_state": {"method": "r²SCAN", "program": "dft", "energy_above_hull_meV_per_atom": 108, "magnetic_order": "none"}, "notes_on_the_results": {"notes": ["By Löwdin's projections, Sb's valence shell holds 1.45 s and 3.53 p electrons, of which the p orbital along the axis of Vzz holds 1.17 electrons, and the two across it 1.18 each on average. These counts move charge from anions to cations, so they compare only between sites with like neighbours, and to about 0.03 electron. In our tests an imbalance of under 0.2 electron followed the gradient poorly. In a few test crystals an s electron was worth about −19 mm/s of shift, and a p electron +1."]}, "run_times": {"this_property": ["r²SCAN single point with electric field gradients (5 atoms, 3,993 k-points): 11 s on 16 vCPUs (Intel Xeon).", "r²SCAN single point with electric field gradients (5 atoms, 2,187 k-points): 32 s on 4 vCPUs (Intel Xeon).", "r²SCAN single point (5 atoms, 1,029 k-points): 24 s on 4 vCPUs (Intel Xeon).", "Together these used 6.7 vCPU-minutes."]}}